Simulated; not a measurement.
{"formula": "Sc8As4S3", "space_group": "C2/m", "property": "Bader charges", "method": {"name": "r²SCAN, with Bader's analysis of the density", "program": "our DFT code", "known_error": "In our tests on over 100 crystals, our DFT code's and VASP's mean charges of an element differed by 0.01 e in the median, and by about 0.3 e at most, in perchlorates, where our DFT code's match a calculation with all the electrons."}, "notes": ["Sites are numbered by element in the order of the structure's list, and are given only where an element's atoms differ by 0.05 e or more.", "A Bader charge is not an oxidation state: in a salt it's usually smaller, and in an alloy it also counts how the atoms share the space.", "Our own script averages the atoms' charges, and gives any maximum of the density on a bond between two like atoms of a non-metal or metalloid to those atoms.", "Electrons between the atoms, as in an electride, count as an atom's unless the density has a maximum there."], "values": {"mean_charges_e": {"Sc": 1.52, "As": -1.84, "S": -1.6}, "charges_of_unlike_sites_e": {"Sc1": 1.48, "Sc2": 1.68, "Sc3": 1.45, "Sc4": 1.49, "As1": -1.76, "As2": -1.85, "As3": -1.88}, "mean_basin_volumes_Å3": {"Sc": 13.1, "As": 29.6, "S": 26.3}}, "structure": {"cell": {"a": 10.638, "b": 10.65, "c": 7.512, "beta": 134.74}, "sites": [["Sc", "4g", 0, 0.2493, 0], ["Sc", "4h", 0, 0.25, 0.5], ["Sc", "4i", 0.2456, 0, 0.4945], ["Sc", "4i", 0.2488, 0, 0.9966], ["As", "2a", 0, 0, 0], ["As", "2d", 0, 0.5, 0.5], ["As", "4e", 0.25, 0.25, 0], ["S", "2c", 0, 0, 0.5], ["S", "4f", 0.25, 0.25, 0.5]], "relaxed_in": "r²SCAN", "starting_structure": "a calculated one from the Alexandria database"}, "ground_state": {"method": "r²SCAN", "program": "our DFT code", "energy_above_hull_meV_per_atom": 39, "magnetic_order": "none"}, "run_times": {"this_property": ["Our DFT code, r²SCAN single point with Bader charges (15 atoms, 300 k-points): 22 s on 16 vCPUs (AMD EPYC)."]}}